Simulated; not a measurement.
{"formula": "La2NiAu3Ga4", "space_group": "P-4m2", "property": "electric field gradients and quadrupole couplings", "method": {"name": "r²SCAN", "program": "dft", "known_error": "These runs use's own PAW data, which differ from the ground state's."}, "notes": ["The gradients are for atoms at rest. Vzz is the tensor's principal value of largest size. A coupling is the size of eQVzz/h, for the isotope's tabulated quadrupole moment Q (Stone, IAEA, INDC(NDS)-0833, 2021). A site's number counts its element's sites in the structure's order.", "Spin–orbit coupling is left out, which can move the gradients at and beside Au. In our tests it moved some heavy elements' by next to nothing, and Bi's in Bi₂Se₃ by over half."], "caution": "Some of these results are doubtful; see the notes after them.", "structure": {"cell": {"a": 4.382, "c": 10.453}, "sites": [["La", "2g", 0, 0.5, 0.2453], ["Ni", "1a", 0, 0, 0], ["Au", "1b", 0.5, 0.5, 0], ["Au", "2g", 0, 0.5, 0.6357], ["Ga", "1c", 0.5, 0.5, 0.5], ["Ga", "1d", 0, 0, 0.5], ["Ga", "2g", 0, 0.5, 0.8809]], "relaxed_in": "r²SCAN", "starting_structure": "a calculated one from the Alexandria database"}, "values": {"sites": {"La": {"Vzz_1e21_V_per_m2": 5.09, "asymmetry": 0.05, "isotope": "139La", "quadrupole_coupling_size_MHz": 25.3, "highest_NQR_line_MHz": 5.43}, "Ni": {"Vzz_1e21_V_per_m2": null}, "Au1": {"Vzz_1e21_V_per_m2": 2.41, "asymmetry": 0.0, "Vzz_axis": "along c", "isotope": "197Au", "quadrupole_coupling_size_MHz": 31.9, "highest_NQR_line_MHz": 15.9}, "Au2": {"Vzz_1e21_V_per_m2": 2.13, "asymmetry": 0.2, "Vzz_axis": "along c (towards a neighbouring Ga)", "isotope": "197Au", "quadrupole_coupling_size_MHz": 28.2, "highest_NQR_line_MHz": 14.2}, "Ga1": {"Vzz_1e21_V_per_m2": -4.31, "asymmetry": 0.0, "isotope": "69Ga", "quadrupole_coupling_size_MHz": 17.8, "highest_NQR_line_MHz": 8.9}, "Ga2": {"Vzz_1e21_V_per_m2": -4.4, "asymmetry": 0.0, "isotope": "69Ga", "quadrupole_coupling_size_MHz": 18.2, "highest_NQR_line_MHz": 9.09}, "Ga3": {"Vzz_1e21_V_per_m2": 0.62, "asymmetry": 0.17, "isotope": "69Ga", "quadrupole_coupling_size_MHz": 2.57, "highest_NQR_line_MHz": 1.29}}}, "ground_state": {"method": "r²SCAN", "program": "dft", "energy_above_hull_meV_per_atom": 39, "magnetic_order": "none"}, "notes_on_the_results": {"notes": ["In 10²¹ V/m², Vzz comes out as +0.08 (asymmetry 0.00) at Ni. That isn't given as a value, since it changes much with the k-points.", "At Au1, a coarser mesh of k-points changes the gradient by 8%.", "At Au2, a coarser mesh of k-points changes the gradient by 17%.", "By Löwdin's projections in the DFT code, Au1's d orbitals hold 9.54 electrons, and dxy + dx²−y² − (dxz + dyz)/2 − dz² is 0.00, with z along the axis of Vzz; Au2's d orbitals hold 9.51 electrons, and dxy + dx²−y² − (dxz + dyz)/2 − dz² is −0.02, with z along the axis of Vzz. These counts move charge from anions to cations, so they compare only between sites with like neighbours, and to about 0.03 electron. A positive imbalance makes Vzz more positive, but uneven p orbitals, which aren't counted, often outweigh it.", "The gradient at Au1 and Au2 is less sure than the known error says. Those of linear gold(I) were 11 to 38% too small, and those of square-planar gold(III) up to 1.9 mm/s off, most of all where the measured one is near zero.", "At La, Ga1, Ga2 and Ga3, a coarser mesh of k-points may change the gradient by up to a quarter, or by 0.04 × 10²¹ V/m² where it is small."]}, "run_times": {"this_property": ["r²SCAN single point with electric field gradients (10 atoms, 1,960 k-points): 4.4 min on 4 vCPUs (Intel Xeon).", "r²SCAN single point with electric field gradients on a coarser k-mesh as a check (10 atoms, 968 k-points): 2.0 min on 4 vCPUs (Intel Xeon).", "r²SCAN single point (10 atoms, 432 k-points): 54 s on 4 vCPUs (AMD EPYC).", "Together these used 29 vCPU-minutes."]}}